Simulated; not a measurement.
{"property": "adsorption energy", "adsorbate": "SiF2", "adsorbate_name": "silicon difluoride", "adsorbate_formula": "F2Si", "surface": "Ir(111), with a quarter layer of O in fcc hollows (2×2)", "definition": "The energy of the slab with one adsorbate, less those of the relaxed clean slab and the free adsorbate, so that a negative one means binding. It has no zero-point, thermal or spin–orbit term.", "method": "Plane-wave PAW DFT, with a dipole correction and Gaussian smearing of 0.2 eV, extrapolated to none. r²SCAN+rVV10 relaxed the slabs at a cutoff of 570 eV with a shifted 2×2 mesh, and their energies are single points with a shifted 3×3 mesh. rev-vdW-DF2 and vdW-DF2 each relaxed the lowest structure and its references again, with no search of its own (so a looser form may be lower in it) and with the slab scaled to its own lattice, at 510 eV (570 for vdW-DF2). The free adsorbate is in a box, at Γ with 0.01 eV of smearing. The DFT code's cutoffs are the middle of a smooth edge, and its single points have its search for lower electronic states. The slab's runs have no spin.", "slab": "The slab was cut from the bulk crystal, with 4 atomic layers. The lowest 2 are held at the bulk's places. Its cell has 64 Ir and 4 O, and one adsorbate on one side, which is 0.98 per nm².", "search": "The learned potential PET-MAD with D3 and another learned potential proposed poses from 208 starts and 24 further moves. DFT took a few steps in 10 trials, and went on to relax 5. The search was for the whole molecule, and didn't look for its reactions, whose products may lie much lower. Starts were put in contact, so a barrier may lie between the gas and a structure here.", "known_errors": "This sort of face wasn't checked against measurements. On others r²SCAN+rVV10 mostly bound small adsorbates too strongly, with mean errors of 23% for atoms, radicals and CO on bare metals, 31% for other molecules there and 41% on bare conducting compounds. Against the RPA on its own structures, on Cu, Ru, Mo and TiN, r²SCAN+rVV10 bound molecules more strongly by 0.42 eV on average (44%, in 38 cases), and atoms and radicals by 0.45 eV (12%, in 17). rev-vdW-DF2 did so by 21% and 13%. In 70 random cases, two searches that were at least as thorough as this one differed by over 0.05 eV in five (by up to 1.2 eV, or about 50%), and in a sixth only one of them found a minimum with the molecule whole. So a lower structure is missed in a few per cent or more. In 25 cases, 1.3 to 2 times the area moved the energy by 0.02 eV on average (1%), and 0.19 at most. On ten metallic faces two more held layers moved CO's and O's energies by 0.06 eV on average (2%), and by 0.13 at most. ", "adsorption_energy_eV": {"r²SCAN+rVV10": -3.98, "rev-vdW-DF2": -3.39, "vdW-DF2": -2.61}, "agreement": "The 3 functionals agree on the sign. They span 1.37 eV, or 34% of r²SCAN+rVV10's value.", "in_r²SCAN+rVV10": {"geometry": {"about": "A bond here is a distance within 0.4 Å of the sum of two covalent radii, or 0.3 Å with H.", "binding": "Its Si is bonded to 1 Ir and 1 O of the surface. Within the slab 2 Ir–O bonds opened.", "bonds_to_the_surface": {"adsorbate Si (which had bonds to 2 F) to surface Ir": {"ang": [2.36], "bond_index_ICOBI": [0.62]}, "adsorbate Si (which had bonds to 2 F) to surface O (which had bonds to 3 Ir)": {"ang": [1.63], "bond_index_ICOBI": [0.81]}}, "height_of_its_lowest_Si_over_the_outermost_O_ang": 0.78, "its_most_changed_bonds_free_and_adsorbed_ang": {"Si–F": [[1.599, 1.581], [1.599, 1.591]]}, "angles_free_and_adsorbed_deg": {"at its bonded Si": [[100.6], [104.2]]}, "largest_move_in_the_slab_but_for_H_ang": {"O": 1.75}, "shortest_distance_to_its_periodic_images_ang": 8.66}, "parts_of_the_energy_eV": {"straining_the_slab": 2.07, "straining_the_adsorbate": 0.02, "joining_the_two_in_those_shapes": -6.07}, "rVV10's_term_within_the_whole_eV": -0.27, "bader_charges_e": {"net_on_the_adsorbate's_atoms": 1.33, "at_its_closest_bonds_before_and_after": {"surface Ir": [-0.06, -0.63], "adsorbate Si (which had bonds to 2 F)": [1.75, 3.06], "surface O (which had bonds to 3 Ir)": [-0.83, -1.29]}}, "dipole_of_the_free_adsorbate_debye": 0.97, "work_function_clean_and_covered_eV": [5.76, 6.4], "d_band_centre_of_the_clean_site_from_the_fermi_level_eV": {"Ir": -2.27}, "vibrations": {"about": "Harmonic and unscaled. The slab is fixed but for atoms bonded to the adsorbate (unless 6.5 or more times as heavy as their partner), so some modes are partly the slab's. The zero-point change is with all of it fixed. The adsorbed list has only modes with over 12% of their kinetic energy on the adsorbate, so it may lack the Si–O stretching against the surface, in which mostly the slab's lighter atom moves. Modes against the surface are rough, and those under 100 cm⁻¹ aren't listed.", "free_per_cm": [864, 845, 340], "adsorbed_per_cm": [934, 906, 781, 567, 379, 303, 288, 182, 149, 108], "change_of_zero_point_energy_on_adsorption_eV": 0.09}, "other_relaxed_structures": [{"binding": "Its Si is bonded to 1 Ir and 1 O of the surface. Within the slab 2 Ir–O bonds opened.", "closest_bonds": ["adsorbate Si (which had bonds to 2 F) to surface Ir (which had 1 O among its neighbours), 2.36 Å", "adsorbate Si (which had bonds to 2 F) to surface O (which had bonds to 3 Ir), 1.63 Å"], "energy_from_the_same_zero_eV": -3.95}, {"binding": "Its Si is bonded to 2 Ir of the surface. Within the slab 2 Ir–O bonds opened and 2 Ir–O bonds formed.", "closest_bonds": ["adsorbate Si (which had bonds to 2 F) to surface Ir, 2.28 Å", "adsorbate Si (which had bonds to 2 F) to surface Ir (which had 1 O among its neighbours), 2.38 Å"], "energy_from_the_same_zero_eV": -3.26}], "structure": {"about": "In Å, from the slab's nearest atom, with z along the outward normal.", "cell_ang": [[10.844, 0.0, 0.0], [-5.422, 9.391, 0.0], [0.0, 0.0, 25.0]], "adsorbate": ["Si 0.69 -1.46 0.21", "F 1.92 -1.37 1.19", "F -0.33 -2.44 0.94"], "nearest_atoms_of_the_slab": ["O 0.00 0.00 0.00", "Ir 1.24 -2.17 -1.97", "Ir -0.08 0.19 -2.00", "O 4.02 -0.62 -0.76", "Ir -1.47 -2.21 -2.07", "Ir 2.63 0.21 -2.00", "Ir -0.13 -4.51 -1.99", "O 1.28 -5.31 -0.77", "Ir 3.98 -2.23 -1.98", "Ir 2.68 -4.48 -1.98", "Ir -2.82 0.17 -2.07"]}}, "as_the_other_functionals_relaxed_it": {"rev-vdW-DF2": {"lattice_longer_by_percent": 0.6, "bond_from_its_Si_to_Ir_ang": 2.37}, "vdW-DF2": {"lattice_longer_by_percent": 4.0, "bond_from_its_Si_to_O_ang": 1.65}}, "orbital_levels_from_the_vacuum_eV": {"about": "An empty level within 1.2 eV of the vacuum is left out.", "r²SCAN+rVV10": {"free_adsorbate": {"highest_filled": -7.35, "lowest_empty": -2.88}}}, "runs_below": "They are those on the slab with its adsorbate, and any that ran out of memory. The references' had like inputs, and are left out with their warnings. The first steps were stopped after six on purpose, which the DFT code can call a failure.", "run_times": ["relaxations with a learned potential, and not DFT (71 atoms): 21 s on one shared H100.", "search for poses with the learned potential PET-MAD-S 1.6.0 and D3 (71 atoms): 378 s on 16 vCPUs (Intel Xeon).", "r²SCAN+rVV10 first steps from several poses in the DFT code, 3 runs (71 atoms): 591 to 2,218 s each on 8 vCPUs (AMD EPYC, Intel Xeon).", "r²SCAN+rVV10 relaxation, 2 runs (71 atoms): 331 to 373 s each on 8 vCPUs (AMD EPYC, Intel Xeon).", "r²SCAN+rVV10 forces at displaced structures, for vibrations, in the DFT code (71 atoms): 4,323 s on 8 vCPUs (Intel Xeon).", "r²SCAN+rVV10 single point, 3 runs (71 atoms): 425 to 2,231 s each on 8 vCPUs (AMD EPYC, Intel Xeon).", "rev-vdW-DF2 relaxation (71 atoms): 117 s on 8 vCPUs (AMD EPYC).", "rev-vdW-DF2 single point (71 atoms): 100 s on 8 vCPUs (AMD EPYC).", "vdW-DF2 relaxation (71 atoms): 260 s on 8 vCPUs (AMD EPYC).", "vdW-DF2 single point (71 atoms): 151 s on 8 vCPUs (Intel Xeon)."]}